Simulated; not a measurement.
{"formula": "Cs2Zn(N3)4", "space_group": "Pca2_1", "property": "surface energy and band edges", "of": {"face": "(1 0 0)", "termination": "half a plane of N, with N at 0.50 Å beneath it as cut"}, "method": {"name": "r²SCAN on a slab, with HSE06 for the band edges that are marked so", "program": "dft", "known_error": "In our tests on ten faces, ionisation energies were on average 0.4 eV off in HSE06 and 0.8 in r²SCAN, and up to 1.1 and 1.7 too low (MgO), and seven faces' affinities 0.3 and 0.4 eV off on average, and up to 0.9 and 1.2; the surface energy is untested."}, "notes": ["The band edges are the crystal's own, and leave out the face's states in the gap.", "The cut leaves half of one plane on each side, and a face that ends in a whole plane can have very different values.", "The cut breaks 11.8 Cs–N (3.17 to 3.39 Å) bonds per nm², for the two new faces together.", "The slab is bare and stoichiometric. A learned potential (PET-OMat) chose its cut and starting positions, from which r²SCAN relaxed it, with its middle held. A reconstruction may have been missed.", "The remaining notes are on the crystal's structure and ground state.", "r²SCAN makes azides too stable beside N₂. So an azide can seem stable though the real one would release energy by giving off N₂.", "The gap in r²SCAN is typically 20 to 30% too narrow, by our tests."], "caution": "Some of these results are doubtful; see the notes after them.", "structure": {"cell": {"a": 21.666, "b": 6.842, "c": 7.443}, "sites": [["Cs", "4a", 0.0154, 0.1769, 0], ["Cs", "4a", 0.1953, 0.181, 0.2552], ["Zn", "4a", 0.1309, 0.571, 0.7665], ["N", "4a", 0.0561, 0.2309, 0.413], ["N", "4a", 0.0572, 0.3384, 0.5331], ["N", "4a", 0.056, 0.4481, 0.6571], ["N", "4a", 0.0945, 0.8062, 0.2008], ["N", "4a", 0.1089, 0.6724, 0.1157], ["N", "4a", 0.1073, 0.8576, 0.7381], ["N", "4a", 0.1239, 0.5321, 0.0308], ["N", "4a", 0.1354, 0.0009, 0.775], ["N", "4a", 0.1599, 0.1468, 0.8109], ["N", "4a", 0.2059, 0.5347, 0.6188], ["N", "4a", 0.2286, 0.6801, 0.5581], ["N", "4a", 0.2482, 0.8165, -0.0028]], "relaxed_in": "r²SCAN", "starting_structure": "a measured one from the Crystallography Open Database", "slab": {"atoms": 120, "thickness_A": 43.3, "surface_cell": {"a": 6.84, "b": 7.44, "gamma": 90.0}}}, "values": {"surface_energy_J_per_m2": 0.13, "ionisation_energy_eV": 5.94, "electron_affinity_eV": 1.6, "ionisation_energy_hse06_eV": 6.47, "electron_affinity_hse06_eV": 1.17, "gap_at_face_eV": 4.24, "filled_surface_states_above_valence_top_eV": 0.11, "tensile_surface_stress_averaged_over_directions_N_per_m": 0.1, "outer_atoms_move_out_from_slab_middle_A": {"N": -0.24}}, "ground_state": {"method": "r²SCAN", "program": "dft", "energy_above_hull_meV_per_atom": 166, "magnetic_order": "none"}, "notes_on_the_results": {"notes": ["The face is weakly bound and r²SCAN lacks long-range dispersion forces, so its surface energy may be too low.", "Another cut of this face gives 0.19 J/m²."]}, "run_times": {"this_property": ["The learned potential PET-OMat, first guess at the structure, which DFT may not use (60 atoms): 15 s on 4 vCPUs (AMD EPYC).", "The learned potential PET-OMat, screening and relaxations of candidate slabs, 5 runs: from 8 s (at most 128 atoms) to 24 min (at most 128 atoms, 8 faces) on 16 vCPUs (AMD EPYC), summing to 66 min.", "r²SCAN relaxation in a fixed cell, 9 runs (cell with vacuum): from 52 s (60 atoms, 9 k-points, 7 steps) to 13 min (180 atoms, 3 k-points, 29 steps) on 16 vCPUs (Intel Xeon), summing to 32 min.", "r²SCAN single point, 15 runs: from 16 s (60 atoms, 12 k-points) to 1.9 min (120 atoms, 9 k-points, cell with vacuum) on 16 vCPUs (Intel Xeon), summing to 13 min.", "r²SCAN single point with band energies, 5 runs: from 19 s (60 atoms, 9 k-points, bands at 1 k-point) to 4.6 min (180 atoms, 3 k-points, bands at 10 k-points, cell with vacuum) on 16 vCPUs (Intel Xeon), summing to 17 min.", "HSE06 single point with band energies (60 atoms, 9 k-points, bands at 2 k-points): 2.4 min on 32 vCPUs (Intel Xeon).", "HSE06 single point, 3 runs (cell with vacuum): from 1.7 min (60 atoms, 4 k-points) to 4.0 min (120 atoms, 2 k-points) on 16 vCPUs (Intel Xeon), summing to 7.4 min.", "Together these used 37 vCPU-hours.", "These runs were for 5 cuts of its faces together."]}}